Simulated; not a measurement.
{"formula": "NiRu2", "space_group": "Cmcm", "property": "Mössbauer parameters", "of": {"nucleus": "99Ru"}, "method": {"name": "r²SCAN", "program": "dft", "known_error": "In our tests its isomer shifts missed 11 measured ones by 0.06 mm/s on average, of a range of 1.9."}, "notes": ["The parameters are for atoms at rest. Velocities are for the γ ray of 89.4 keV. The coupling is eQVzz, for the excited level's tabulated quadrupole moment Q of +231 mb (Stone, IAEA, INDC(NDS)-0833, 2021).", "The isomer shift is against Ru metal, from the density at the nucleus by a straight line that is fitted to the measured shifts of 11 sites. Four of those are complex ions, which we calculated in salts of our own choice. We haven't compared this nucleus's calculated couplings with measured ones."], "values": {"sites": {"Ru": {"isomer_shift_mm_per_s": 0.03, "quadrupole_coupling_mm_per_s": 0.15, "Vzz_1e21_V_per_m2": 1.98, "asymmetry": 0.18, "Vzz_axis": "at 30° to its shortest bond (to Ni)"}}}, "structure": {"cell": {"a": 7.911, "b": 4.505, "c": 4.213}, "sites": [["Ni", "4c", 0, 0.1652, 0.25], ["Ru", "8g", 0.1617, 0.6755, 0.25]], "relaxed_in": "r²SCAN", "starting_structure": "a calculated one from the Alexandria database"}, "ground_state": {"method": "r²SCAN", "program": "dft", "energy_above_hull_meV_per_atom": 68, "magnetic_order": "none"}, "notes_on_the_results": {"notes": ["By Löwdin's projections, Ru's d orbitals hold 7.24 electrons, and dxy + dx²−y² − (dxz + dyz)/2 − dz² is +0.04, with z along the axis of Vzz. These counts move charge from anions to cations, so they compare only between sites with like neighbours, and to about 0.03 electron. A positive imbalance makes Vzz more positive, but uneven p orbitals, which aren't counted, often outweigh it."]}, "run_times": {"this_property": ["r²SCAN single point with electric field gradients (6 atoms, 5,184 k-points): 20 s on 16 vCPUs (AMD EPYC).", "r²SCAN single point with electric field gradients (6 atoms, 2,548 k-points): 33 s on 4 vCPUs (AMD EPYC).", "r²SCAN single point (6 atoms, 1,152 k-points): 21 s on 4 vCPUs (AMD EPYC).", "Together these used 8.9 vCPU-minutes."]}}